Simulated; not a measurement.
{"formula": "K2Te", "space_group": "Fm-3m", "property": "relaxed structure and ground state", "method": {"name": "PBE", "program": "dft", "in_general": "The crystal is relaxed with density functional theory in a plane-wave PAW code, using PBE, a GGA functional, with spin. DFT starts from a learned potential's guess (PET-MAD or PET-OMat) where that lies near the starting structure, and from the starting structure too where the guess goes far. A few collinear magnetic orders are tried wherever a moment survives, and the relaxation keeps the starting symmetry unless such an order lowers it. All this is at 0 K, for perfectly ordered crystals, without zero-point energy, spin–orbit coupling, a Hubbard U or long-range dispersion forces.", "caveats": ["Spin–orbit coupling, which is left out, may narrow this gap. In our tests on 257 tellurides, pooled over methods from PBE and r²SCAN to hybrids and G₀W₀, it took 0.2 eV off the gap in the median, and up to 0.6."]}, "values": {"volume_Å3_per_atom": 46.49, "density_g_per_cm3": 2.45, "formation_energy_eV_per_atom": -1.036, "band_gap_eV": 2.14, "least_direct_gap_eV": 2.19, "magnetic_order": "none"}, "structure": {"cell": {"a": 8.232}, "sites": [["K", "8c", 0.25, 0.25, 0.25], ["Te", "4a", 0, 0, 0]], "relaxed_in": "PBE", "starting_structure": "a measured one from the Crystallography Open Database", "before_relaxation": {"space_group": "Fm-3m", "cell": {"a": 8.152}, "sites": [["K", "8c", 0.25, 0.25, 0.25], ["Te", "4a", 0, 0, 0]]}}, "measured": ["Measured at an unlisted temperature: a = 8.152 Å (Zintl et al., Zeitschrift für Elektrochemie und angewandte physikalische Chemie 40, 588, 1934; COD 1011377). Cells that old were often given in kX units, and so may be 0.2% too short. The relaxed volume is 3.0% larger."], "notes_on_the_results": {"notes": ["Relaxed K₂Te: space group Fm-3m, 3 atoms in the primitive cell, 46.49 Å³ per atom, 2.45 g/cm³", "Neighbours: K has 4 Te at 3.56 Å [KTe₄ tetrahedron]. Te has 8 K at 3.56 Å [TeK₈ cube].", "Formation energy: −1.036 eV per atom, from bcc K (space group Im-3m) and trigonal Te (space group P3_121).", "Magnetism: no moments survive from a start with parallel spins.", "Band gap (PBE): 2.14 eV, indirect, from L to Γ. The least direct gap is 2.19 eV, at Γ. Spin–orbit coupling, which is left out, may narrow this gap. In our tests on 257 tellurides, pooled over methods from PBE and r²SCAN to hybrids and G₀W₀, it took 0.2 eV off the gap in the median, and up to 0.6."]}, "run_times": {"this_calculation": ["PBE single point (3 atoms, 4×4×4 k-mesh, spin-polarised): 3 s on 4 vCPUs (AMD EPYC).", "PBE relaxation, 2 runs (3 atoms): 3 s (4×4×4 k-mesh, 5 steps) and 3 s (7×7×7 k-mesh, 2 steps) on 4 vCPUs (AMD EPYC).", "PBE single point with band energies, 2 runs (3 atoms, 4×4×4 k-mesh): 2 s (bands at 16 k-points) and 3 s (bands at 33 k-points) on 4 vCPUs (AMD EPYC).", "Together these used 56 vCPU-seconds."]}}